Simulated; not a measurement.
{"formula": "Nd2Zr2O7", "space_group": "Fd-3m", "property": "the optical frequencies, with the atoms that move in each", "method": {"name": "lattice dynamics at Γ, starting from the crystal as relaxed in PBEsol", "program": "our DFT code", "run_in": "PBEsol", "as_run": ["Our DFT code calculated the vibrations at Γ by perturbation theory in PBEsol, for the relaxed crystal."], "in_general": "The harmonic frequencies at the zone centre of the primitive cell are calculated in the ground state's own method and magnetic order, for a metal or an insulator. They leave out the longitudinal shift, anharmonicity and the rest of the zone, so they can't show that a crystal is stable. Against 15 or more crystals' measurements, r²SCAN's and HSE06's highest frequency was typically 2 or 3% off, more if soft. Our DFT code gives the force constants, or VASP the forces on displaced atoms, from which our own scripts take them. The scripts impose the crystal's symmetry and the acoustic sum rule, and find the modes.", "caveats": ["Our PAW files hold the 4f electrons of Nd in the core, as those of a trivalent ion, so its 4f moments and levels are left out unless a method treats that shell by name."]}, "notes": ["Our DFT code calculated the vibrations at Γ by perturbation theory in PBEsol, for the relaxed crystal."], "values": {"lowest_optical_vibration_at_Γ_in_cm⁻¹": 44, "highest_vibration_at_Γ_without_the_longitudinal_shift_in_cm⁻¹": 742}, "structure": {"origin_choice": 2, "cell": {"a": 10.645}, "sites": [["Nd", "16c", 0, 0, 0], ["Zr", "16d", 0.5, 0.5, 0.5], ["O", "8a", 0.125, 0.125, 0.125], ["O", "48f", 0.4147, 0.125, 0.125]], "relaxed_in": "PBEsol", "starting_structure": "a measured one from the Crystallography Open Database"}, "notes_on_the_results": {"notes": ["Optical vibrations at Γ in cm⁻¹, each with the element that has the largest share of its kinetic energy: 44 (×3, 99% Nd), 84 (×2, 90% Nd), 90 (×3, 47% Zr), 120 (×3, 79% Nd), 126 (×2, 66% O), 127 (×3, 94% Zr), 186 (×3, 46% Zr), 205 (×3, 92% O), 237 (75% Nd), 249 (×3, 100% O), 283 (×3, 97% O), 285 (91% Zr), 307 (×3, 100% O), 325 (×2, 100% O), 326 (×3, 52% Zr), 349 (83% O), 382 (×2, 60% Zr), 386 (×3, 91% O), 406 (×3, 100% O), 481 (100% O), 490 (×3, 91% O), 527 (×3, 100% O), 557 (×3, 100% O), 559 (×3, 98% O), 742 (×3, 100% O). In a polar crystal these are the transverse frequencies.", "Each element's frequency in cm⁻¹, if one of its atoms moved in every primitive cell, all in step, with the other atoms held, as a root mean square over sites and directions: Nd 138, Zr 232 and O 424. The root mean square of all the frequencies at Γ, with the three acoustic ones as zero, is 357 cm⁻¹."]}, "run_times": {"this_calculation": ["Our DFT code, PBEsol DFPT Γ-point phonons with their ground state (22 atoms, 3×3×3 k-mesh): 36 s on 16 vCPUs (Intel Xeon)."]}}